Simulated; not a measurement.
{"formula": "SrAg2GeS4", "space_group": "I222", "property": "refractive index and optical absorption", "method": {"name": "r²SCAN by independent particles, moved to HSE06's gap, without excitons, local fields, phonons or spin–orbit coupling", "program": "dft", "known_error": "In our tests on 54 crystals with direct gaps over 1.2 eV, it missed the refractive index measured below the gap by 3% on average, while Abbe numbers were about a quarter too high, and absorption near the edge was often only half the measured."}, "notes": ["The onsets share the error of HSE06's gap. In our tests on 80 compounds of Cu or Ag, HSE06 missed the measured gap by 0.35 eV on average, and was usually too narrow.", "Coordinates of k are in the reciprocal axes of the conventional cell.", "The remaining notes are on the crystal's structure and ground state.", "r²SCAN puts Cu's and Ag's filled d levels too high, so such a compound's gap is typically 0.6 to 1.1 eV too narrow, and can close."], "caution": "Some of these results are doubtful; see the notes after them.", "structure": {"cell": {"a": 6.799, "b": 6.93, "c": 7.682}, "sites": [["Ag", "4i", 0, 0, 0.3013], ["Sr", "2b", 0.5, 0, 0], ["Ge", "2d", 0, 0.5, 0], ["S", "8k", 0.189, 0.3126, 0.8355]], "relaxed_in": "r²SCAN", "starting_structure": "a calculated one, made by putting other elements into a structure from the Materials Project or the Crystallography Open Database and relaxing it with the learned potential PET-OMat"}, "values": {"refractive_index_at_long_wavelengths": 2.43, "electronic_permittivity": 5.93, "refractive_index_at_589_nm": 2.59, "refractive_index_at_589_nm_by_polarisation": {"along a": 2.68, "along b": 2.64, "along c": 2.45}, "birefringence_at_long_wavelengths": 0.17, "birefringence_at_589_nm": 0.225, "abbe_number": null, "onset_of_direct_absorption_at_1_per_μm_eV": 2.79, "onset_above_band_gap_eV": 1.38, "onset_of_direct_absorption_at_10_per_μm_eV": 3.44, "direct_absorption_at_589_nm_per_μm": 0.18, "efficiency_of_an_ideal_solar_cell_0.5_μm_thick_by_direct_absorption_percent": 6.7}, "ground_state": {"method": "r²SCAN", "program": "dft", "energy_above_hull_meV_per_atom": 0, "magnetic_order": "none"}, "notes_on_the_results": {"notes": ["Every transition is moved up by 0.65 eV, which makes the least direct gap 1.66 eV, as in HSE06. The band gap in HSE06 is 1.41 eV, and without phonons nothing is absorbed between the two.", "The transition across r²SCAN's least direct gap, at the zone-boundary point k = (0, 0, 1), is weak: its Kane energy 2|p|²/m is 0.05 eV, as a mean over polarisations (0.00 along a, 0.00 along b and 0.15 along c). The first transition at that point whose mean Kane energy is 1 eV or more lies 1.91 eV higher.", "Direct absorption that is under 1 per μm, but can still matter in a thick piece, begins at the least direct gap of 1.66 eV.", "Some polarisation reaches 1 per μm at 2.58 eV, and at 2.98 eV all of them do, a spread of 0.40 eV. By axis, it is first reached at 2.58 eV along a, 2.98 eV along b and 2.97 eV along c.", "Up to 9 eV, the mean ε₂, smoothed, has peaks of 5.2 at 4.0 eV, 7.6 at 5.2 eV and 8.3 at 7.0 eV.", "Light of 589 nm lies above the direct gap, so the index there is the real part of a complex one, which we haven't tested and which can change fast with the wavelength. The mean index rises by 0.1386 from 656 to 486 nm, for an Abbe number of 11.5, which doesn't count, since the crystal absorbs at or near those wavelengths.", "Sunlight (AM1.5G) offers 32.3 mA/cm² above the band gap of 1.41 eV, of which a film 500 nm thick on a mirror, with no reflection at its front, absorbs 6.8 by direct transitions. With only the radiative loss of a perfect absorber with that gap, a film's efficiency would be 6.7%."]}, "run_times": {"this_property": ["HSE06 single point with band energies (8 atoms, 96 k-points, bands at 1 k-point): 33 s on 16 vCPUs (AMD EPYC).", "r²SCAN single point with independent-particle optics, 2 runs (8 atoms, 192 k-points): 21 s (1 k-point for the optics, 18 empty bands) and 5.1 min (40 empty bands) on 4 vCPUs (AMD EPYC).", "Together these used 31 vCPU-minutes."]}}